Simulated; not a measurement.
{"formula": "Cu5AlSi2", "space_group": "Pbam", "property": "orbital make-up of the electronic states", "method": {"name": "r²SCAN, with Löwdin's projections of the states", "program": "our DFT code", "known_error": "In our tests on 61 crystals, our DFT code and VASP agreed within 0.05 eV on a centre and 1 point on a share nine times in ten, but another choice of orbitals often changes a share by 10 to 60% of itself, and typically moves a centre by 0.1 eV, or by 0.3 for an early metal's d and 0.7 for a metal's p."}, "notes": ["Our DFT code projects the states on free atoms' orbitals, made orthogonal by Löwdin's method, and our own script averages over energy, so counts and shares are approximate.", "A shell's centre is the mean energy of the middle 80% of its filled states, over all its element's atoms, and its marks are the means around their 10% and 90% points. Its count includes its share of the bonds, so a formally empty shell has one too.", "Energies are from the Fermi level, and states are counted down to −12 eV, or −17 for Al 3p and Si 3p. A shell may have gaps between its marks, so its centre is a mean and needn't be a level. Weight in a distant band can pull a mark far out, and the centre too.", "Densities of states are of both spins, and are converged to about 5%, except beside narrow peaks and in dips. Those at the Fermi level are averaged over about 0.1 eV, so beside a steep edge they take in its tail.", "The rest of the states lies in shells that aren't named, such as most elements' outer s, or in no orbital, as between the atoms. Most metals' empty p shells aren't projected on, so their neighbours' counts and shares take in part of that weight."], "structure": {"cell": {"a": 5.177, "b": 10.293, "c": 3.656}, "sites": [["Cu", "2a", 0, 0, 0], ["Cu", "4g", 0.0024, 0.2505, 0], ["Cu", "4h", 0.247, 0.6244, 0.5], ["Al", "2c", 0, 0.5, 0], ["Si", "4h", 0.2362, 0.8692, 0.5]], "relaxed_in": "r²SCAN", "starting_structure": "a calculated one from the Alexandria database"}, "values": {"filled_shells": {"Cu 3d": {"electrons_per_atom": 9.7, "centre_eV": -3.97, "lower_mark_eV": -5.4, "upper_mark_eV": -2.7}, "Al 3p": {"electrons_per_atom": 2.5, "centre_eV": -5.38, "lower_mark_eV": -10.6, "upper_mark_eV": -1.2}, "Si 3p": {"electrons_per_atom": 3.3, "centre_eV": -4.56, "lower_mark_eV": -8.2, "upper_mark_eV": -0.9}}, "states_at_the_fermi_level_per_eV_per_atom": 0.26, "mean_states_per_eV_per_atom_in_ranges_from_the_fermi_level": {"−1.5 to 0 eV": 0.3, "−0.3 to 0 eV": 0.26, "0 to 0.3 eV": 0.25, "0 to 1.5 eV": 0.27}, "shares_at_the_fermi_level_percent": {"Si 3p": 35, "Cu 3d": 23, "Al 3p": 8, "the rest": 33}, "states_at_the_fermi_level_per_eV_per_atom_of_its_element": {"Cu 3d": 0.097, "Al 3p": 0.18, "Si 3p": 0.37}}, "ground_state": {"method": "r²SCAN", "program": "our DFT code", "energy_above_hull_meV_per_atom": 91, "magnetic_order": "none"}, "notes_on_the_results": {"notes": ["Within 1.5 eV of the Fermi level the density of states, per eV and atom and averaged over about 0.1 eV, is highest (0.40) at the lower end of that range. Within 1.5 eV of the Fermi level it is lowest (0.23) at +0.60 eV."]}, "run_times": {"this_property": ["Our DFT code, r²SCAN single point with density of states (16 atoms, 280 k-points, 1,638-point k-mesh for the density of states): 40 s on 16 vCPUs (AMD EPYC)."]}}